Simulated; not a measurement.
{"fragment": "AlCl", "formula": "AlCl", "face": "Mo(321)", "about": "Part of a network of reactions for the thermal atomic layer deposition of Mo on itself. The slab was cut from the crystal at rev-vdW-DF2's lattice (a = 3.149 Å), and is 8.2 Å thick, with its lowest 45% of atoms held. It has narrow (110) terraces, between close-packed steps. In rev-vdW-DF2's tests of this slab with Cl, CO and an adatom, a finer k-mesh than the energies' moved an energy of adsorption by up to 0.02 eV (0.9%), a wider cell (where the site was the same) by 0.010 eV (0.5%), and more held layers by 0.007 eV (0.4%), where the percentages are of those energies' mean size.", "method": "Plane-wave PAW DFT. rev-vdW-DF2 made the structures and vibrations, from starts that learned potentials proposed, and r²SCAN+rVV10, optB88-vdW and RPBE are single points on those structures. optB88-vdW is close kin to rev-vdW-DF2, so their agreement shows little, and RPBE has no dispersion, so it binds large fragments too weakly. A star marks what is adsorbed. Each fragment is alone in its cell on a clean face, where a film that grows is crowded and rough. Energies are electronic, with no zero-point energy unless they say so. The slab is Mo66, with its lowest 30 atoms held, in a cell of 1.11 nm² by 25 Å, with a dipole correction. Its k-mesh is 2×2 shifted for structures and 3×3 for energies, which are extrapolated from a Gaussian smearing of 0.2 eV. Each energy had a search for lower electronic states. rev-vdW-DF2's also tested for a magnet, and the other methods have spin only where it found one. Free molecules and solids were relaxed in rev-vdW-DF2 too, in cells and meshes of their own, and each method has one cutoff for them and the slab. Atoms count as bonded within 1.22 times the sum of their covalent radii plus 0.1 Å, and hollows of different stacking aren't told apart. Wavenumbers are with the slab held still, so by the reduced mass the stretch of a bond to one of its atoms is too low, by up to about half where that atom is much the lighter.", "search": "The learned potential PET-MAD relaxed 40 starts, which were made by docking it at random sites. It then tried 16 changes to the lowest. Another learned potential relaxed 48 more starts. DFT relaxed 4 of the proposed structures.", "known_errors": ["Against 9 binding energies of H, O and small molecules on Ru, Rh and Ir, derived from measurements, the mean absolute error was 0.33 eV (29% of the mean size) in rev-vdW-DF2, 0.49 (43%) in r²SCAN+rVV10, 0.33 (29%) in optB88-vdW and 0.29 (25%) in RPBE. In rev-vdW-DF2, all of them were too strong. RPBE's error is mostly that of NH₃ and two alkanes, which it binds too weakly or not at all. In rev-vdW-DF2, 7 differences between them of over 0.2 eV (0.61 on average) were 25% off, and 100% had the right sign. So rev-vdW-DF2 missed our pass mark (0.2 eV and 25%, with differences under 50% off and 85% right in sign). Trends between faces are barely tested. No measured case had a halogen, a precursor or a large ligand, or was on Mo or a compound.", "In all 26 whole reactions that were checked against tabulated enthalpies (of metal halides, carbonyls and RuO₄), all four methods put the way from the gaseous precursor to the film too far uphill, by a mean 1.6 to 1.9 eV a molecule (47% to 57% of the mean size). Their spread doesn't show this error, and how it's shared among the steps is unknown.", "A random 75 early fragments were searched again, about three times as hard and from another seed. In rev-vdW-DF2 that found a state over 0.1 eV lower (3% of a mean formation energy) in 6 of them, by at most 0.8 eV. The larger ones among them had had about 50 to 65 starts on PET-MAD, where later ones have 112."], "first_starts_that_became_something_else_on_PET-MAD": {"Al* + Cl*": 7}, "adsorption_energy_eV": {"reaction": "AlCl(g) → AlCl*", "rev-vdW-DF2": -3.62, "r²SCAN+rVV10": -4.2, "optB88-vdW": -3.48, "RPBE": -3.0, "range": "1.20 eV, 34% of their mean size (0.72 eV without RPBE)", "signs": "agree"}, "formation_energy_eV": {"reaction": "Al(solid) + HCl(g) → AlCl* + 0.5 H2(g)", "rev-vdW-DF2": -3.23, "r²SCAN+rVV10": -3.43, "optB88-vdW": -3.28, "RPBE": -2.66, "range": "0.77 eV, 24% of their mean size (0.20 eV without RPBE)", "signs": "agree"}, "desorption": {"about": "Whole, by detailed balance with an ideal gas, assuming that every collision sticks with no barrier, on 15 sites a nm². It may react sooner. The adsorbate's atoms vibrate harmonically on a rigid slab, with imaginary modes and those under 50 cm⁻¹ raised to that, which understates the entropy of what is loosely bound.", "°C": [200, 300, 400], "rev-vdW-DF2_zero_point_change_on_adsorbing_eV": 0.04, "free_energy_of_adsorption_at_10_Pa_eV": {"rev-vdW-DF2": [-2.4, -2.16, -1.92], "r²SCAN+rVV10": [-2.98, -2.74, -2.5], "optB88-vdW": [-2.26, -2.02, -1.78], "RPBE": [-1.78, -1.53, -1.29]}, "log10_rate_constant_per_s": {"rev-vdW-DF2": [-21.6, -15.0, -10.4], "r²SCAN+rVV10": [-27.8, -20.1, -14.8], "optB88-vdW": [-20.1, -13.8, -9.4], "RPBE": [-14.9, -9.5, -5.8], "range": [12.9, 10.6, 9.0], "range_without_RPBE": [7.7, 6.3, 5.4]}}, "in_rev-vdW-DF2": {"bonded": "Al to 6 Mo; Cl to 2 Mo", "bonds_to_the_slab_Å": {"Al1–Mo(s)": [2.58, 2.6, 2.88, 2.93, 2.96, 3.21], "Cl2–Mo(s)": [2.59, 2.64]}, "own_bonds_Å": {"Al1–Cl2": 2.43}, "bader_charge_e": 0.06, "bader_charges_e": {"Al1": 0.8, "Cl2": -0.74}, "work_function_eV": {"clean": 4.45, "with_it": 4.39}, "d_band_centre_of_the_bonded_atoms_when_clean_eV": -0.2, "largest_move_of_a_slab_atom_Å": 0.11, "wavenumbers_cm-1": "91 107 137 193 236 324", "poses_and_their_eV_above_it_on_the_structures_mesh": [["Al to 6 Mo; Cl to 2 Mo", 0.0], ["Al to 6 Mo; Cl to 1 Mo", 0.34]], "structure_Å": "Al1 0.00 0.00 0.81; Cl2 -1.60 -1.19 2.19; Mo(s) 0.94 -1.72 -1.37; Mo(s) -1.12 0.16 -1.53; Mo(s) -0.12 2.56 -0.69; Mo(s) 1.94 0.72 -0.73; Mo(s) -1.07 -2.57 0.06; Mo(s) -3.06 -0.60 0.06"}, "run_times": ["a search for a fragment's poses with the learned potential PET-MAD (68 atoms): 107 s on 16 vCPUs (Intel Xeon).", "relaxations with a learned potential, and not DFT (68 atoms): 8 s on one shared H100.", "rev-vdW-DF2 relaxation of a slab, 5 runs (66 to 68 atoms): 29 to 291 s each on 16 vCPUs (AMD EPYC, Intel Xeon).", "rev-vdW-DF2 single point on a slab, with a search for lower electronic states, 3 runs (66 to 68 atoms): 16 to 300 s each on 16 vCPUs (AMD EPYC).", "r²SCAN+rVV10 single point on a slab, with a search for lower electronic states, 2 runs (66 to 68 atoms): 117 to 182 s each on 16 vCPUs (AMD EPYC).", "optB88-vdW single point on a slab, with a search for lower electronic states, 2 runs (66 to 68 atoms): 36 to 82 s each on 16 vCPUs (AMD EPYC).", "RPBE single point on a slab, with a search for lower electronic states, 2 runs (66 to 68 atoms): 34 to 40 s each on 16 vCPUs (AMD EPYC).", "rev-vdW-DF2 force constants of an adsorbate by finite differences in the DFT code (68 atoms): 163 s on 16 vCPUs (AMD EPYC)."]}